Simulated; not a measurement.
{"material": "amorphous Ge₃₆Si₅Se₅₉", "family": "infrared chalcogenide glasses", "design": {"base": "Se", "second": "Ge", "second_percent": 36, "third": "Si", "third_percent": 5, "fourth": null, "fourth_percent": 0}, "nominal_atomic_percent": {"Ge": 36.0, "Se": 59.0, "Si": 5.0}, "method": "One cell of this glass, which learned potentials quenched from the melt and DFT then relaxed. One cell's values scatter about the glass's. The melts were cooled under a load, which was chosen to bring six trial glasses near their measured densities. So fast a quench leaves more disorder than a real glass has, and the composition may really crystallise or unmix. VASP then calculated the cells in r²SCAN+rVV10 at one k-point, without spin. A cell counts as relaxed if no force is over 0.15 eV/Å. A learned potential proposes how the ions follow a strain or a field, and directions in which it slides are pinned. That can leave one cell's modulus a fifth too high. The moduli are Voigt's averages, an upper bound. Neighbours are counted within 0.4 Å of the sum of their covalent radii but not across four-membered rings, and their means are over the atoms. The mean bond length averages each kind of bond's median. The formation energy is from the elements' crystals and molecules, whose runs had their own cutoff and k-meshes, with no correction. The electrons' responses are plain r²SCAN's. The spectrum is of independent electrons on a finer mesh, with the empty bands raised by HSE06's shift. Tauc's line is fitted where α is 100,000 to 400,000 per cm. The index is at 1550 nm, from that spectrum alone. The index leaves out the defects' absorption, below the Tauc gap or under 0.25 eV in r²SCAN. A nearly gapless cell's index can be a fifth from the others'.", "check_against_measurements": {"summary": "Against measurements on chalcogenide films and glasses, this method's mean error, and its root-mean-square error in a change, were: density 3% low and 4% (32 cases, and 1 with no value); Young's modulus 14% low and 20% (32 cases); index 7% high and 11% (18 cases); dielectric constant κ 4% high and 24% (8 cases, and 2 with no value); Tauc gap 22% low and 29% (27 cases). Over amorphous materials of all sorts, they were 1% high and 2% for 50 bond lengths, and 1% high and 13% for 53 coordination numbers. Between like materials the Tauc gap did no better than predicting no change. There were too few cases to judge dielectric constant κ. No formation energy or thermal conductivity was compared.", "properties": {"density": {"bar": "met", "least_change_taken_as_resolved": "10%"}, "Young's modulus": {"bar": "missed, with an error in a change of 20%, against a bar of 13% and 44% for predicting no change", "least_change_taken_as_resolved": "22%"}, "refractive index": {"bar": "missed, with an error in a change of 11%, against a bar of 3.5% and 22% for predicting no change", "least_change_taken_as_resolved": "13%"}, "mean bond length": {"bar": "missed, with an error in a change of 2.7% among films, against a bar of 2% and 22% for predicting no change", "least_change_taken_as_resolved": "4%"}, "mean coordination number": {"bar": "missed, with an error in a change of 13% (15% among films), against a bar of 10% and 69% for predicting no change", "least_change_taken_as_resolved": "17%"}}, "failed": {"Tauc gap, between like materials": "an error in a change of 29%, against a bar of 9% and 24% for predicting no change"}}, "atoms_in_the_cell": {"Ge": 36, "Se": 59, "Si": 5}, "density_g_per_cm3": 4.419, "youngs_modulus_gpa": 23.498, "mean_coordination": 2.82, "mean_bond_length_angstrom": 2.431, "formation_energy_ev_per_atom": -0.207, "static_dielectric_constant": 14.718, "refractive_index": 2.902, "tauc_gap_ev": 1.018, "bulk_modulus_gpa": 19.784, "shear_modulus_gpa": 9.024, "electronic_dielectric_constant": 8.064, "hse06_gap_between_levels_at_gamma_ev": 1.45, "failures": [], "structure_from_the_learned_potential": {"cubic_cell_side_angstrom": 13.943, "positions_angstrom": {"Ge": [[12.311, 12.317, 2.574], [1.336, 12.65, 6.308], [3.757, 1.618, 6.603], [12.412, 13.632, 9.201], [2.686, 4.844, 0.168], [7.619, 11.538, 11.617], [13.464, 4.932, 11.356], [10.334, 10.292, 0.049], [13.468, 8.815, 12.202], [3.488, 11.002, 2.665], [3.567, 1.425, 13.514], [5.539, 13.79, 10.66], [12.493, 13.086, 12.625], [3.338, 7.455, 10.344], [3.269, 3.247, 10.429], [5.89, 9.208, 0.948], [5.419, 12.852, 5.034], [5.974, 6.486, 7.465], [7.842, 4.319, 1.21], [0.801, 2.387, 7.992], [9.005, 11.059, 4.15], [13.522, 9.927, 2.215], [10.068, 13.609, 10.108], [4.935, 4.867, 13.112], [8.083, 0.534, 7.148], [2.59, 8.335, 0.35], [3.822, 11.128, 12.654], [0.186, 2.316, 4.087], [10.991, 1.578, 5.559], [8.389, 6.401, 8.211], [10.96, 7.995, 3.508], [0.937, 8.628, 5.232], [2.76, 6.655, 7.809], [7.674, 1.853, 3.798], [10.43, 9.292, 7.078], [1.219, 2.333, 1.739]], "Se": [[9.876, 13.284, 6.248], [7.196, 13.648, 12.543], [10.308, 0.055, 12.449], [10.084, 6.21, 12.826], [0.071, 13.717, 10.927], [9.022, 11.552, 9.668], [6.949, 13.59, 3.356], [2.267, 0.625, 8.449], [3.689, 8.413, 2.43], [5.279, 11.577, 0.685], [9.968, 1.591, 2.955], [3.213, 0.788, 1.766], [1.132, 4.354, 9.362], [9.55, 4.632, 9.277], [1.623, 3.21, 5.906], [4.456, 8.403, 12.807], [13.685, 8.449, 7.321], [4.778, 5.31, 10.774], [4.387, 4.748, 7.49], [11.311, 10.157, 4.792], [1.201, 10.807, 4.373], [1.106, 9.935, 10.634], [9.99, 12.056, 1.546], [2.49, 4.415, 2.419], [8.384, 8.704, 3.091], [11.672, 3.209, 11.216], [8.617, 1.381, 9.313], [11.528, 8.489, 1.037], [4.92, 8.348, 8.533], [8.856, 8.055, 9.849], [6.13, 6.821, 5.108], [6.014, 13.274, 7.319], [5.194, 10.608, 4.502], [6.654, 6.11, 0.212], [1.847, 3.026, 12.725], [8.268, 9.623, 12.97], [9.442, 5.344, 2.673], [6.252, 3.299, 2.61], [12.261, 3.723, 0.783], [12.993, 0.346, 4.755], [5.565, 2.55, 12.857], [1.203, 6.593, 13.483], [7.663, 2.615, 6.03], [11.773, 10.768, 12.075], [2.691, 7.076, 5.443], [12.451, 6.905, 10.088], [3.307, 13.704, 11.896], [12.434, 1.838, 8.126], [13.601, 13.382, 0.698], [7.959, 9.925, 6.57], [13.84, 7.705, 3.266], [12.444, 4.127, 4.363], [5.488, 11.164, 10.631], [12.737, 11.67, 7.861], [1.173, 10.23, 0.222], [9.714, 6.854, 6.159], [8.803, 2.825, 13.562], [3.237, 13.844, 4.843], [2.582, 10.99, 7.719]], "Si": [[0.592, 10.288, 8.465], [7.951, 8.106, 5.226], [10.686, 4.015, 13.08], [10.995, 3.692, 2.67], [10.278, 6.393, 10.56]]}}, "structure_relaxed_by_dft": {"cubic_cell_side_angstrom": 14.072, "positions_angstrom": {"Ge": [[12.472, 12.377, 2.485], [1.298, 12.758, 6.308], [3.728, 1.735, 6.577], [12.496, 13.765, 9.203], [2.659, 4.79, 0.212], [7.717, 11.699, 11.705], [13.735, 4.861, 11.599], [10.459, 10.48, 14.031], [13.625, 8.826, 12.224], [3.446, 11.156, 2.665], [3.541, 1.444, 13.638], [5.567, 13.872, 10.767], [12.623, 13.157, 12.63], [3.39, 7.597, 10.581], [3.517, 3.586, 9.91], [5.908, 9.39, 1.015], [5.442, 13.013, 5.067], [6.17, 6.048, 8.06], [7.937, 4.347, 1.187], [0.8, 2.401, 8.113], [8.779, 10.937, 4.329], [13.502, 9.949, 2.032], [10.162, 13.784, 10.113], [4.929, 4.798, 13.302], [8.107, 0.545, 7.211], [2.66, 8.41, 0.35], [3.81, 11.277, 12.75], [0.076, 2.273, 4.133], [10.996, 1.524, 5.625], [8.681, 6.802, 8.435], [10.939, 8.104, 3.576], [0.911, 8.821, 5.237], [2.725, 6.942, 7.936], [7.693, 1.915, 3.856], [10.642, 9.453, 7.057], [1.167, 2.294, 1.775]], "Se": [[9.856, 13.366, 6.279], [7.24, 13.774, 12.659], [10.436, 0.025, 12.46], [10.374, 6.184, 12.959], [0.053, 13.796, 10.903], [9.041, 11.755, 9.694], [6.972, 13.782, 3.406], [2.416, 0.766, 8.56], [3.74, 8.551, 2.467], [5.207, 11.758, 0.677], [9.968, 1.612, 3.024], [3.206, 0.769, 1.768], [1.031, 4.405, 9.467], [9.923, 4.89, 9.292], [1.523, 3.174, 5.958], [4.59, 8.493, 12.981], [13.727, 8.615, 7.306], [4.851, 5.499, 11.011], [3.887, 4.718, 7.631], [11.285, 10.354, 4.7], [1.063, 11.03, 4.406], [1.105, 10.01, 10.633], [10.151, 12.225, 1.464], [2.388, 4.408, 2.48], [8.309, 8.557, 3.291], [11.921, 3.149, 11.403], [8.738, 1.465, 9.325], [11.559, 8.614, 0.976], [4.93, 8.205, 8.652], [9.52, 8.337, 10.135], [6.395, 6.469, 5.606], [6.03, 13.408, 7.367], [5.247, 10.768, 4.466], [6.675, 6.107, 0.2], [1.83, 2.998, 12.911], [8.331, 9.842, 13.134], [9.559, 5.39, 2.621], [6.334, 3.388, 2.638], [12.36, 3.575, 0.862], [12.933, 0.291, 4.689], [5.615, 2.524, 13.087], [1.276, 6.634, 13.608], [7.671, 2.639, 6.106], [11.891, 10.859, 12.077], [2.752, 7.387, 5.532], [12.889, 6.946, 10.294], [3.316, 13.801, 12.035], [12.557, 1.852, 8.139], [13.724, 13.498, 0.562], [8.022, 9.875, 6.662], [13.955, 7.861, 3.272], [12.472, 4.11, 4.436], [5.575, 11.224, 10.762], [12.862, 11.838, 7.819], [1.224, 10.298, 0.196], [10.156, 7.047, 6.164], [8.902, 2.841, 13.663], [3.242, 13.946, 4.899], [2.554, 11.135, 7.749]], "Si": [[0.555, 10.422, 8.483], [8.096, 7.91, 5.487], [10.861, 3.964, 13.222], [11.059, 3.683, 2.719], [10.678, 6.48, 10.696]]}}, "run_times": ["melt and quench on a learned NEP in LAMMPS, and an anneal on PET-MAD-S 1.6, 6 runs (100 atoms): 1,373 to 1,543 s each on 4 vCPUs (AMD EPYC).", "r²SCAN+rVV10 relaxation in VASP, 6 runs (100 atoms): 387 to 2,736 s each on 16 vCPUs (AMD EPYC, Intel Xeon).", "r²SCAN response to a field in VASP, 4 runs (100 atoms): 1,198 to 2,202 s each on 16 vCPUs (AMD EPYC, Intel Xeon).", "r²SCAN+rVV10 force constants in VASP, 4 runs (100 atoms): 414 to 1,277 s each on 16 vCPUs (AMD EPYC, Intel Xeon).", "r²SCAN+rVV10 elastic constants in VASP, 6 runs (100 atoms): 524 to 1,778 s each on 16 vCPUs (AMD EPYC, Intel Xeon).", "HSE06 levels in VASP, 4 runs (100 atoms): 163 to 257 s each on 16 vCPUs (AMD EPYC, Intel Xeon).", "r²SCAN optical spectrum in VASP, 4 runs (100 atoms): 541 to 1,480 s each on 16 vCPUs (AMD EPYC)."]}